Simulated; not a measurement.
{"formula": "K2AuH3", "space_group": "C2/c", "property": "Mössbauer parameters", "of": {"nucleus": "197Au"}, "method": {"name": "r²SCAN", "program": "dft", "known_error": "Those of linear gold(I) were 11 to 38% too small, and those of square-planar gold(III) up to 1.9 mm/s off, most of all where the measured one is near zero."}, "notes": ["Spin–orbit coupling is left out, which can move the gradients at and beside Au. In our tests it moved some heavy elements' by next to nothing, and Bi's in Bi₂Se₃ by over half.", "The line was fitted to shifts from −1.47 to +2.45 mm/s, so one outside that range may be further off.", "The remaining notes are on the crystal's structure and ground state.", "The gap in r²SCAN is typically 20 to 30% too narrow, by our tests."], "structure": {"cell": {"a": 10.825, "b": 6.853, "c": 7.443, "beta": 119.96}, "sites": [["K", "8f", 0.1636, 0.1706, 0.1851], ["Au", "4e", 0, 0.5586, 0.25], ["H", "4e", 0, 0.8403, 0.25], ["H", "8f", 0.166, 0.4922, 0.9356]], "relaxed_in": "r²SCAN", "starting_structure": "a calculated one from the Alexandria database"}, "values": {"sites": {"Au": {"isomer_shift_mm_per_s": null, "quadrupole_splitting_mm_per_s": 8.73, "Vzz_1e21_V_per_m2": 78.3, "asymmetry": 0.56, "Vzz_axis": "at 90° to its shortest bond (to H)"}}}, "ground_state": {"method": "r²SCAN", "program": "dft", "energy_above_hull_meV_per_atom": 36, "magnetic_order": "none"}, "notes_on_the_results": {"notes": ["The parameters are for atoms at rest. Velocities are for the γ ray of 77.3 keV. The splitting has the sign of eQVzz, for the ground level's tabulated quadrupole moment Q of +547 mb (Stone, IAEA, INDC(NDS)-0833, 2021).", "At Au the isomer shift comes out as +3.13 mm/s.", "By Löwdin's projections in the DFT code, Au's d orbitals hold 9.73 electrons, and dxy + dx²−y² − (dxz + dyz)/2 − dz² is −0.10, with z along the axis of Vzz. These counts move charge from anions to cations, so they compare only between sites with like neighbours, and to about 0.03 electron. A positive imbalance makes Vzz more positive, but uneven p orbitals, which aren't counted, often outweigh it.", "The isomer shift is against a source in Pt, from the density at the nucleus by a straight line that is fitted to the measured shifts of 12 sites. It misses those by nearly a fifth of their range, so the shift isn't given as a value."]}, "run_times": {"this_property": ["r²SCAN single point with electric field gradients (12 atoms, 160 k-points): 11 s on 4 vCPUs (Intel Xeon).", "r²SCAN single point (12 atoms, 160 k-points): 33 s on 4 vCPUs (Intel Xeon).", "Together these used 2.9 vCPU-minutes."]}}